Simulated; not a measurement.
{"formula": "MnFe6Ge6", "space_group": "P6/mmm", "property": "orbital make-up of the electronic states", "method": {"name": "r²SCAN, with Löwdin's projections of the states", "program": "our DFT code", "known_error": "In our tests on 61 crystals, our DFT code and VASP agreed within 0.05 eV on a centre and 1 point on a share nine times in ten, but another choice of orbitals often changes a share by 10 to 60% of itself, and typically moves a centre by 0.1 eV, or by 0.3 for an early metal's d and 0.7 for a metal's p."}, "notes": ["Our DFT code projects the states on free atoms' orbitals, made orthogonal by Löwdin's method, and our own script averages over energy, so counts and shares are approximate.", "A shell's centre is the mean energy of the middle 80% of its filled states, over all its element's atoms, and its marks are the means around their 10% and 90% points. Its count includes its share of the bonds, so a formally empty shell has one too.", "Energies are from the Fermi level, and states are counted down to −12 eV, or −17 for Ge 4s and Ge 4p. A shell may have gaps between its marks, so its centre is a mean and needn't be a level. Weight in a distant band can pull a mark far out, and the centre too.", "Densities of states are of both spins, and are converged to about 5%, except beside narrow peaks and in dips. Those at the Fermi level are averaged over about 0.1 eV, so beside a steep edge they take in its tail.", "The rest of the states lies in shells that aren't named, such as most elements' outer s, or in no orbital, as between the atoms. Most metals' empty p shells aren't projected on, so their neighbours' counts and shares take in part of that weight.", "The remaining notes are on the crystal's structure and ground state.", "r²SCAN puts the magnetic metals Cr, Fe and Co too low in energy beside many of their compounds, so one that has been made can seem unstable, most of all where that element is among its competing phases.", "r²SCAN can give a metal moments that are too large, or that the real one lacks, and can choose the wrong order."], "structure": {"cell": {"a": 5.012, "c": 8.121}, "sites": [["Mn", "1a", 0, 0, 0], ["Fe", "6i", 0.5, 0, 0.2484], ["Ge", "2c", "1/3", "2/3", 0], ["Ge", "2d", "1/3", "2/3", 0.5], ["Ge", "2e", 0, 0, 0.3383]], "relaxed_in": "r²SCAN", "starting_structure": "a calculated one, made by putting other elements into a structure from the Materials Project or the Crystallography Open Database and relaxing it with the learned potential PET-OMat"}, "values": {"filled_shells": {"Mn 3d": {"electrons_per_atom": 5.6, "centre_eV": -3.35, "lower_mark_eV": -4.8, "upper_mark_eV": -1.6}, "Fe 3d": {"electrons_per_atom": 6.8, "centre_eV": -2.95, "lower_mark_eV": -5.1, "upper_mark_eV": -1.0}, "Ge 4s": {"electrons_per_atom": 1.5, "centre_eV": -9.39, "lower_mark_eV": -12.2, "upper_mark_eV": -3.8}, "Ge 4p": {"electrons_per_atom": 3.0, "centre_eV": -4.38, "lower_mark_eV": -8.7, "upper_mark_eV": -1.5}}, "states_at_the_fermi_level_per_eV_per_atom": 0.4, "mean_states_per_eV_per_atom_in_ranges_from_the_fermi_level": {"−1.5 to 0 eV": 0.48, "−0.3 to 0 eV": 0.36, "0 to 0.3 eV": 0.49, "0 to 1.5 eV": 0.78}, "shares_at_the_fermi_level_percent": {"Fe 3d": 60, "Ge 4p": 22, "Ge 4s": 7, "Mn 3d": 5, "the rest": 5}, "states_at_the_fermi_level_per_eV_per_atom_of_its_element": {"Mn 3d": 0.26, "Fe 3d": 0.52, "Ge 4s": 0.061, "Ge 4p": 0.19}}, "ground_state": {"method": "r²SCAN", "program": "our DFT code", "energy_above_hull_meV_per_atom": 37, "magnetic_order": "ferromagnetic"}, "notes_on_the_results": {"notes": ["Within 1.5 eV of the Fermi level the density of states, per eV and atom and averaged over about 0.1 eV, is highest (1.31) at +1.25 eV. Within 1.5 eV of the Fermi level it is lowest (0.35) at −0.70 eV."]}, "run_times": {"this_property": ["Our DFT code, r²SCAN single point with density of states (13 atoms, 320 k-points, 1,800-point k-mesh for the density of states, spin-polarised): 43 s on 16 vCPUs (AMD EPYC)."]}}